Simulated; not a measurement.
{"formula": "CaFe2Ga", "space_group": "Pmma", "property": "electric field gradients and quadrupole couplings", "method": {"name": "r²SCAN", "program": "dft", "known_error": "In our tests on 74 crystals, none a known magnet or with a U, 83 quadrupole couplings lay typically 10% from the measured ones, but small ones can be far off, and in four salts with nearly degenerate d orbitals Fe's Mössbauer splittings were mostly 1.6 to 3 times too large."}, "notes": ["The gradients are for atoms at rest. Vzz is the tensor's principal value of largest size. A coupling is the size of eQVzz/h, for the isotope's tabulated quadrupole moment Q (Stone, IAEA, INDC(NDS)-0833, 2021). A site's number counts its element's sites in the structure's order.", "The gradients are those of the magnetic state, whose order, uneven filling of the orbitals or slight distortion can give a site a gradient or an asymmetry that the structure's symmetry forbids. Where it makes a site's atoms differ, the largest is given. An NQR line leaves out the hyperfine field of that order, which would split it.", "The remaining notes are on the crystal's structure and ground state.", "r²SCAN puts the magnetic metals Cr, Fe and Co too low in energy beside many of their compounds, so one that has been made can seem unstable, most of all where that element is among its competing phases.", "r²SCAN can give a metal moments that are too large, or that the real one lacks, and can choose the wrong order."], "caution": "Some of these results are doubtful; see the notes after them.", "structure": {"cell": {"a": 5.15, "b": 3.928, "c": 7.098}, "sites": [["Ca", "2e", 0.25, 0, 0.3268], ["Fe", "2b", 0, 0.5, 0], ["Fe", "2e", 0.25, 0, 0.9079], ["Ga", "2f", 0.25, 0.5, 0.6886]], "relaxed_in": "r²SCAN", "starting_structure": "a calculated one from the Alexandria database"}, "values": {"sites": {"Ca": {"Vzz_1e21_V_per_m2": -1.09, "asymmetry": 0.92, "isotope": "43Ca", "quadrupole_coupling_size_MHz": 1.08, "highest_NQR_line_MHz": 0.21}, "Fe1": {"Vzz_1e21_V_per_m2": 7.31, "asymmetry": 0.65}, "Fe2": {"Vzz_1e21_V_per_m2": 7.37, "asymmetry": 0.99}, "Ga": {"Vzz_1e21_V_per_m2": 5.11, "asymmetry": 0.22, "Vzz_axis": "along a", "isotope": "69Ga", "quadrupole_coupling_size_MHz": 21.1, "highest_NQR_line_MHz": 10.6}}}, "ground_state": {"method": "r²SCAN", "program": "dft", "energy_above_hull_meV_per_atom": 139, "magnetic_order": "ferromagnetic"}, "notes_on_the_results": {"notes": ["By Löwdin's projections, Ga's p orbital along the axis of Vzz holds 0.84 electrons, and the two across it 0.90 each on average. These counts move charge from anions to cations, so they compare only between sites with like neighbours, and to about 0.03 electron. In our tests an imbalance of under 0.2 electron followed the gradient poorly.", "At Ca, Fe1 and Fe2, a coarser mesh of k-points may change the gradient by up to a quarter, or by 0.04 × 10²¹ V/m² where it is small.", "Where the asymmetry is near 1, Vzz's sign and axis say little."]}, "run_times": {"this_property": ["r²SCAN single point with electric field gradients, 2 runs (8 atoms, spin-polarised): 40 s (1,296 k-points) and 1.9 min (2,640 k-points) on 16 vCPUs.", "r²SCAN single point (8 atoms, 660 k-points, spin-polarised): 26 s on 16 vCPUs (AMD EPYC).", "Together these used 48 vCPU-minutes."]}}